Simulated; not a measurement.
{"formula": "Sr3Au2Al4", "space_group": "C2/m", "property": "relaxed structure and formation energy", "method": {"name": "r²SCAN", "program": "our DFT code", "known_error": "On alloys and other crystals with few anions or none in our tests, it missed measured formation enthalpies by 0.05 eV per atom and volumes by 1.5% on average. Its competing phases and elements may have used any of our builds. Put on one zero, their energies agreed within 0.13 meV per atom in nine of ten, but about one magnetic run in fifty ended in another state."}, "notes": ["A learned potential took the relaxation's first steps, and DFT finished it. No distortion of lower symmetry was looked for, except any that an order of spins or orbitals brings, so the crystal may be unstable against one.", "The values with spin–orbit coupling rest on a further run, with no atom moved. All the others leave it out. In our tests on six compounds, our DFT code and VASP differed by 0.01 eV per atom on average in the coupling's effect on the formation energy.", "The hull is built from a list of measured and predicted phases of these elements, in the same method. Most of those were relaxed by a learned potential and then loosely by DFT, which in a few left the potential's cell as it was.", "In our tests the cohesive energies of 22 transition metals missed by 0.4 eV per atom on average, and a compound carries its elements' errors in proportion.", "The states at the Fermi level are averaged over about 0.1 eV.", "A label such as Sr1 counts that element's sites, in the structure's order.", "The formation energy is relative to fcc Sr (ferromagnetic in r²SCAN, unlike the real metal; the moments lower that metal by about 8 meV per Sr atom), fcc Au and fcc Al.", "Our list of phases has no other structure of this formula, so none was compared."], "structure": {"cell": {"a": 11.911, "b": 4.495, "c": 9.087, "beta": 103.32}, "sites": [["Sr", "2a", 0, 0, 0], ["Sr", "4i", 0.3269, 0, 0.3413], ["Au", "4i", 0.3923, 0, 0.7251], ["Al", "4i", 0.0445, 0, 0.3765], ["Al", "4i", 0.2724, 0, 0.9348]], "relaxed_in": "r²SCAN", "before_relaxation": {"source": "a calculated one from the Alexandria database", "space_group": "C2/m", "cell": {"a": 11.569, "b": 4.597, "c": 9.124, "beta": 108.6}, "sites": [["Sr", "2a", 0, 0, 0], ["Sr", "4i", 0.3181, 0, 0.3525], ["Au", "4i", 0.4024, 0, 0.732], ["Al", "4i", 0.02, 0, 0.3588], ["Al", "4i", 0.2583, 0, 0.9208]]}}, "values": {"formation_energy_eV_per_atom": -0.499, "energy_above_hull_meV_per_atom": 55, "cohesive_energy_eV_per_atom": 3.45, "band_gap_eV": 0.0, "states_at_fermi_level_per_eV_per_atom": 0.49, "unenhanced_sommerfeld_coefficient_mJ_per_K2_per_mol_of_atoms": 1.17, "density_g_per_cm3": 5.36, "volume_Å3_per_atom": 26.3, "magnetic_order": "none", "formation_energy_with_spin_orbit_eV_per_atom": -0.514, "band_gap_with_spin_orbit_eV": 0.0, "states_at_fermi_level_with_spin_orbit_per_eV_per_atom": 0.5, "dimensions_of_bonding": 3, "is_polar": false, "nearest_neighbours_Å": {"Au–Al": 2.61, "Sr–Al": 3.34}, "neighbours": {"Sr1": "8 Al (2 at 3.34, 2 at 3.43 and 4 at 3.47 Å) and 4 Au at 3.39 Å", "Sr2": "8 Al at 3.37 to 3.60 Å and 4 Au (3 at 3.39 and 1 at 3.53 Å)", "Au": "3 Al (2 at 2.61 and 1 at 2.63 Å) and 6 Sr (5 at 3.39 and 1 at 3.53 Å)", "Al1": "2 Au at 2.61 Å, 1 Al at 2.69 Å and 6 Sr at 3.34 to 3.49 Å", "Al2": "1 Au at 2.63 Å, 2 Al at 2.65 Å and 6 Sr at 3.37 to 3.60 Å"}, "lowest_mixture_of_other_formulas": [{"formula": "SrAuAl", "space_group": "P2_13", "share_of_atoms": 0.667, "formation_energy_eV_per_atom": -0.682, "structure_is_from": "Alexandria"}, {"formula": "SrAl2", "space_group": "Imma", "share_of_atoms": 0.333, "formation_energy_eV_per_atom": -0.3, "structure_is_from": "the Materials Project"}], "energy_above_that_mixture_meV_per_atom": 55}, "notes_on_the_results": {"notes": ["No lower state came from starting with parallel or opposed spins."]}, "run_times": {"relaxation_and_ground_state": ["The learned potential PET-MAD, first guess at the structure, which DFT may not use (9 atoms): 12 s on 4 vCPUs (Intel Xeon).", "Our DFT code, r²SCAN single point, 3 runs (9 atoms): from 13 s (160 k-points, light settings) to 15 s (50 k-points, spin-polarised) on 4 vCPUs (AMD EPYC), summing to 42 s.", "Our DFT code, r²SCAN single point, 8 runs: from 10 s (9 atoms, 162 k-points, spin-polarised, light settings) to 20 s (9 atoms, 400 k-points) on 16 vCPUs, summing to 1.9 min.", "Our DFT code, r²SCAN relaxation, 3 runs (9 atoms): from 12 s (180 k-points, 6 steps) to 78 s (192 k-points, 14 steps) on 16 vCPUs (AMD EPYC), summing to 1.9 min.", "Our DFT code, r²SCAN single point with band energies (9 atoms, 200 k-points, bands at 282 k-points): 14 s on 16 vCPUs (AMD EPYC).", "Our DFT code, r²SCAN single point with density of states (9 atoms, 108 k-points, 864-point k-mesh for the density of states): 10 s on 16 vCPUs (AMD EPYC).", "Our DFT code, r²SCAN+SOC single point with density of states (9 atoms, 108 k-points, 864-point k-mesh for the density of states): 37 s on 16 vCPUs (AMD EPYC).", "Together these used 81 vCPU-minutes."]}}